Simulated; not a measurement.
{"formula": "Rb2FeF4", "space_group": "I4/mmm", "property": "magnetic ground state among collinear orders", "method": {"name": "r²SCAN+U (U = 2.5 eV on Fe)", "program": "dft", "known_error": "On oxides and halides with a U in our tests, it told rightly whether a magnet has a net moment or is an antiferromagnet in 158 of 184, missed measured ordered moments by 0.3 μB on average, and gave an order to 10 of 11 that really have none. Its competing phases and elements may have used any of our builds. Put on one zero, their energies agreed within 0.13 meV per atom in nine of ten, but about one magnetic run in fifty ended in another state."}, "notes": ["The moments are spins alone, and a site's is that within a sphere whose radius is about 0.4 of its atom's shortest bond.", "A label such as F2 counts that element's sites, in the structure's order.", "In our tests on five chlorides and bromides, the gap in r²SCAN with a U was up to 1.5 eV too narrow. We have tested no fluoride, whose gap may be several eV too narrow."], "caution": "Some of these results are doubtful; see the notes after them.", "structure": {"cell": {"a": 4.243, "c": 13.52}, "sites": [["Rb", "4e", 0, 0, 0.3567], ["Fe", "2a", 0, 0, 0], ["F", "4c", 0, 0.5, 0], ["F", "4e", 0, 0, 0.1488]], "relaxed_in": "r²SCAN+U (U = 2.5 eV on Fe)", "starting_structure": "a calculated one from the Materials Project"}, "values": {"magnetic_order": "antiferromagnetic", "kind_of_order_is_decided_in_this_method": true, "net_moment_μB_per_formula_unit": 0.0, "site_moments_μB": {"Fe": [3.44, -3.44], "F2": [0.04, -0.04]}, "list_of_orders": [{"order": "the ground state's order (spins opposed in all of the Fe–Fe pairs at 4.24 Å and half at 7.40 Å)", "energy_meV_per_magnetic_atom": -25}, {"order": "spins opposed in half of the Fe–Fe pairs at 4.24 Å and half at 7.40 Å", "energy_meV_per_magnetic_atom": -12.8}, {"order": "parallel spins", "energy_meV_per_magnetic_atom": 0}, {"order": "spins opposed in none of the Fe–Fe pairs at 4.24 Å and all at 7.40 Å", "energy_meV_per_magnetic_atom": 0.0}]}, "ground_state": {"method": "r²SCAN+U", "program": "dft", "energy_above_hull_meV_per_atom": 0}, "notes_on_the_results": {"notes": ["By their coarse meshes of k-points, the list's energies can be several meV off.", "Spins are opposed in all of the Fe–Fe pairs at 4.24 Å and in none at 6.00 Å. The spins form alternating (110) layers, 3.0 Å apart. The pairs that F bridges at over 140° are Fe–F–Fe at 4.24 Å (180°), all opposed.", "This is the lowest state found from six collinear starts. The list's distances and energies, per Fe, are from rougher runs with fewer k-points, on the structure relaxed from parallel spins. With the full k-points, and relaxed only where that promised a gain, this state lies 25 meV per Fe below parallel spins. Relaxing this order promised next to no gain, so its structure is the one to which the parallel start relaxed. The list leaves out the state without moments, which lies at +2159.", "The electrons with a U may settle in several states, and this is the lowest that a search found in this cell."]}}